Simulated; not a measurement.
{"formula": "PaFeH6", "space_group": "R-3m", "property": "magnetic ground state among collinear orders", "method": {"name": "r²SCAN", "program": "dft", "known_error": "On compounds of Ce, Yb and the actinides in our tests, it told rightly whether a magnet has a net moment or is an antiferromagnet in 29 of 41, and gave moments to 30 of 43 that have no magnetic order. Its competing phases and elements may have used any of our builds. Put on one zero, their energies agreed within 0.13 meV per atom in nine of ten, but about one magnetic run in fifty ended in another state."}, "notes": ["The moments are spins alone, and a site's is that within a sphere whose radius is about 0.4 of its atom's shortest bond.", "The values with spin–orbit coupling rest on a further run, with no atom moved and the spins started along c. All the others leave it out.", "Few compounds of Pa have been made, so a missing competing phase is likelier than usual.", "A partly filled 5f shell has several states in r²SCAN, and a calculation can end in one that is up to 0.1 eV per atom above the lowest, with another gap and another ranking of the magnetic orders.", "The moments on protactinium are the spins alone, without the orbital moment, which opposes the spin and is usually as large or larger. The real moments on protactinium, and their order, may be quite different, or they may vanish.", "r²SCAN puts the filled 5f levels of protactinium too high and the empty ones too low, so the real gap may be much wider than r²SCAN's.", "With spin–orbit coupling a gap in r²SCAN is usually too narrow, so it needn't be nearer the real one than the gap without."], "caution": "Some of these results are doubtful; see the notes after them.", "structure": {"cell": {"a": 4.322, "c": 10.861}, "sites": [["Pa", "3a", 0, 0, 0], ["Fe", "3b", 0, 0, 0.5], ["H", "18h", 0.1585, 0.8415, 0.2428]], "relaxed_in": "r²SCAN", "starting_structure": "a guess, made by putting other elements into another crystal's structure, and relaxing or resizing it with learned potentials"}, "values": {"magnetic_order": "antiferromagnetic", "kind_of_order_is_decided_in_this_method": true, "net_moment_μB_per_formula_unit": 0.0, "site_moments_μB": {"Pa": [0.78, -0.78]}, "with_spin_orbit": {"sizes_of_spin_moments_μB": {"Pa": 0.71}}, "without_it_on_the_same_k_points": {"sizes_of_spin_moments_μB": {"Pa": 0.78}}, "list_of_orders": [{"order": "the ground state's order (spins opposed in 2/3 of the Pa–Pa pairs at 4.32 Å and 2/3 at 4.40 Å)", "energy_meV_per_magnetic_atom": -7.9}, {"order": "spins opposed in none of the Pa–Pa pairs at 4.32 Å and all at 4.40 Å", "energy_meV_per_magnetic_atom": -5.2}, {"order": "spins opposed in 2/3 of the Pa–Pa pairs at 4.32 Å and 1/3 at 4.40 Å", "energy_meV_per_magnetic_atom": -2.4}, {"order": "parallel spins", "energy_meV_per_magnetic_atom": 0}]}, "ground_state": {"method": "r²SCAN", "program": "dft", "energy_above_hull_meV_per_atom": 0}, "notes_on_the_results": {"notes": ["By their coarse meshes of k-points, the list's energies can be several meV off.", "Spins are opposed in 2/3 of the Pa–Pa pairs at 4.32 Å and in 2/3 at 4.40 Å. The spins form alternating (012) layers, 3.1 Å apart.", "This is the lowest state found from five collinear starts. The list's distances and energies, per Pa, are from rougher runs with fewer k-points, on the structure relaxed from parallel spins. With the full k-points, and relaxed only where that promised a gain, this state lies 7.9 meV per Pa below parallel spins. Relaxing this order promised next to no gain, so its structure is the one to which the parallel start relaxed. The list leaves out the state without moments, which lies at +287."]}}